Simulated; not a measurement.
{"film": "amorphous In–Ga–Zn oxide (In:Ga:Zn = 3:2:1)", "defect": "one Cl in place of an O", "series": "Cl atoms in place of O in amorphous In–Ga–Zn oxide (In:Ga:Zn = 3:2:1), from site to site", "method": "Plane-wave PAW DFT in our DFT code, at the one k-point (¼, ¼, ¼) and at the film's own fixed lattice. r²SCAN found the structures, with the middle of a smooth cutoff at 330 eV in the searches and then at 540 eV. HSE06, DD-PBE0 and HISS are single points at those structures, at 510 eV. DD-PBE0 has 1/ε∞ = 0.267 of exact exchange, by the film's calculated ε∞, and HISS is a double range-separated hybrid. An even number of electrons was relaxed without spin, and then tested for a lower magnetic state in r²SCAN, but not in the hybrids. \"HSE06, relaxed\" is no single point, but has each structure converged again in HSE06. At each charge DFT relaxed starting structures about the site. Where a first round of those gave a form of the wanted sort, with an even number of electrons, a learned potential proposed more. The lowest form of that sort was taken, which needn't be the lowest in the cell. Where hops were searched, it then settled, step by step, into any lower minimum that it reaches with its charge kept, either over less than 0.2 eV or, if that minimum is no hop away, by a way no higher than its lowest hop. The film wasn't annealed about it. At +1 it's the ion Cl⁻ at the chosen O's site, or within 2.5 Å of it. At −1, r²SCAN searched for a form that traps two further electrons on metals, of which one lies within 4.2 Å of that site or of the ion. Where there is none, or the level (+1/−1) lies over the conduction edge, it's a shallow donor as far as this search shows, and any such trap is at most metastable. Its starts had the ion at or beside its site, so that form and level are for an ion that has had no time to diffuse away. Parting into a neutral vacancy and a distant ion is often lower, and is estimated apart, where both were calculated. That adds the vacancy's formation energy to that of the added ion that is its cell's lowest in r²SCAN, with no interaction or barrier. Charge 0 wasn't searched, since all three traps of one electron that we tested gave it to the band in a larger cell. A formation energy has the Fermi level at the same method's conduction edge, counts Cl from ½Cl₂ and O from ½O₂ at rest, and has Kumagai and Oba's correction for a charge's images. A level (q/q′) is the Fermi level at which those charges' lowest forms tie. Unless they say otherwise, levels are counted from the same method's conduction edge in the perfect cell, with its atoms at rest, so a positive one is in the band. The valence edge is that cell's highest filled level, and a level under it means that the holes would rather be in the band. Two charges' forms may lie at different places, and what is calculated from both then includes the energy of that move. The edges are from a 2×2×2 mesh through Γ. Electrons that spread over more than a quarter of the atoms are the band's, and give no value. Atoms' charges and spins, lengths and harmonic wavenumbers are r²SCAN's, the last with all but the defect's own atoms held. A free energy adds the ideal gases, those atoms' modes and an O₂'s spin states, less the chosen O's three modes for each O of the film that those atoms include or replace, and no other change in the film's vibrations or edges. To see whether the glass itself had relaxed, each of r²SCAN's forms was undone and relaxed, which can miss a gain. A form one hop away wasn't, and may include one. It's the end of a hop that was recorded, and others may end lower. In, Ga and Zn count as bonded to O, F or N within 2.65, 2.35 and 2.5 Å, and to Cl within 0.35 more. Two anions are bonded within 2.1 Å, or 2.3 with Cl. A metal's count of O leaves out an added O₂. Its bond to O is broken or made if it passes that length by 0.15 Å on both sides. Coordinates are in Å from the middle of the defect's anions, or from the O that has most of a lone hole, as are a form's distances to the chosen site and to other forms. The film's change leaves out any atom that is added or taken out, with its bonds.", "film's_making": "The film is modelled by 8 cubic, periodic and stoichiometric cells of 174 atoms, with no surface and no hydrogen of their own. A learned potential cooled each from a melt, at 10 K/ps from 1,900 to 700 K, at no pressure. r²SCAN relaxed the cells to zero pressure, though a cube keeps a shear stress of about 1 GPa, and aged them: it put a vacancy (neutral, and +2) or a proton at each O, or a hydride beside each metal atom, relaxed, undid that and relaxed again, and kept any form that was over 0.04 eV lower with no O–O or metal–metal bond. A wider search can still find lower ones. A sputtered or ALD film isn't made so, and its structure may differ.", "known_errors": "At 30 sites of ten such defects in three compositions, r²SCAN's search was repeated with up to twice the starts and other random shakes. Of their 55 forms, 51 kept their energy within 0.05 eV. The other four differed by 0.3 to 0.5 eV (20 to 35% of r²SCAN's mean gap), two each way, so a search can miss a lower form. The two that fell were among the five traps beside F or Cl, so the level (+1/−1) may well be too high, there by 0.15 eV. In cells four times as large, relaxed again in r²SCAN at the lower cutoff and with no new search, 55 formation energies moved by 0.13 eV, and 39 levels by 0.12 (root mean squares; both about 9% of that gap). Those of charged added O, of two holes and of two trapped electrons moved by up to 0.5. At the same structures, 16 r²SCAN levels differed in VASP by 0.04 eV, and 47 formation energies by 0.08 (root mean squares; 3 and 6% of that gap). At 15 sites this defect's formation energy at +1 was higher there, by 0.13 eV (9%) on average, for a reason that we haven't traced. From each method's conduction edge, 27 two-electron levels of added O, and of N, F or Cl in an O's place, lay on average 0.60 eV higher in r²SCAN than in the RPA with G₀W₀'s edge, and 0.42 higher in HSE06 (20 and 14% of G₀W₀'s gap). DD-PBE0's and HISS's differed from the RPA's by 2 and 4% of it (root mean squares).", "lab_check": "No energy or level of this defect in an amorphous film was compared with a measurement, so those and their trends with composition are unchecked. In crystals, the enthalpies of making ZnCl₂, GaCl₃ and InCl₃ from their metals' oxides and Cl₂, with O₂ given off, were compared with measured ones, at 298 K and with r²SCAN's harmonic modes. HSE06's were 0.06 eV off for each Cl (a root mean square; 25% of these small enthalpies), within our bar of 0.2 eV, r²SCAN's 28%, DD-PBE0's 24% and HISS's 9%. HSE06's changes between metals were off by 12% of the measured changes, within our bar of 50%. None has dispersion, which would lower these open crystals, so errors may cancel there. HSE06's gap of amorphous InGaZnO₄ is 21% under measured ones, and DD-PBE0's and HISS's are 8 to 9% over.", "cell": {"atoms": "In36 Ga24 Zn12 O102", "side_Å": 13.09, "film's_density_g/cm³": 6.15}, "site": "cell 6, site 150 (InGaZn), an O that was chosen at random, apart from its cell's others", "that_O_in_the_perfect_film": {"its_metals_(and_how_many_O_each_has)": "Ga at 1.82 Å (4 O), Zn at 1.88 Å (4 O), In at 2.14 Å (5 O)", "Bader_charge_e": -1.28, "electron's_potential_energy_over_the_mean_at_O_eV": 0.2, "atoms_within_3.5_Å_of_it_xyz": "O 0.00 0.00 0.00; Ga -0.76 0.91 -1.38; Zn 1.50 -1.12 -0.21; In 0.76 1.27 1.54; O 2.35 -0.16 1.48; O 0.65 2.70 0.07; O -1.81 -0.40 -2.17; O -1.78 -2.24 0.03; O 0.54 1.57 -2.51; O -2.83 0.78 0.97; O -0.69 0.59 2.98; Ga -2.89 -1.06 0.93; O -1.93 2.38 -1.28; O 1.69 -3.02 0.01"}, "cell's_gap_eV": {"r²SCAN": 1.32, "HSE06": 2.42, "DD-PBE0": 3.28, "HISS": 3.38, "HSE06, relaxed": 2.48}, "calculated_static_permittivity_in_the_correction": 14.0, "charges": [{"charge": "+1", "starting_structures": "24", "it_is": "a chloride ion", "its_anions": [{"atom": "Cl", "its_metals_(and_how_many_O_each_has)": "Zn at 2.25 Å (3 O), Ga at 2.25 Å (3 O), In at 2.62 Å (4 O)", "Bader_charge_e": -0.6}], "from_the_chosen_site_Å": 0.42, "film's_change": {"furthest_move": "Zn by 0.36 Å", "bonds_broken": "1 Ga–O"}, "atoms_within_3.5_Å_xyz": "Cl 0.00 0.00 0.00; Zn 2.08 -0.83 -0.17; Ga -0.59 1.33 -1.71; In 1.05 1.79 1.60; O -1.74 -1.99 0.19; O -1.58 -0.07 -2.40; O 2.56 0.28 1.42; O 0.81 2.89 -0.10; O -2.65 1.11 0.96; Ga -2.81 -0.73 0.99; O -0.42 0.94 2.93; O 0.87 1.85 -2.60; O 0.34 -1.94 2.79; O 2.09 -2.70 -0.12; O 0.29 -2.30 -2.58; In -0.44 -3.19 1.36", "its_own_atoms'_wavenumbers_cm⁻¹": [317, 271, 210], "formation_energy_eV": {"r²SCAN": 1.96, "HSE06": 2.09, "DD-PBE0": 2.42, "HISS": 2.33, "HSE06, relaxed": 2.15}, "of_which_the_images'_correction_in_r²SCAN_eV": 0.1, "to_add_for_a_free_energy_eV": {"against": "1 bar of Cl₂ and 0.2 bar of O₂", "100 °C": -0.03, "250 °C": -0.04}}, {"charge": "−1", "starting_structures": "40, of which 26 shared their charge with a band, or had no bond to hold it", "it_is": "a chloride ion, with two electrons trapped near it", "its_anions": [{"atom": "Cl", "its_metals_(and_how_many_O_each_has)": "Zn at 2.25 Å (3 O), Ga at 2.35 Å (2 O), In at 2.68 Å (4 O)", "Bader_charge_e": -0.64}], "trapped_electrons": {"of_the_highest_filled_level": "Ga with 2 O has 19% (and gains 0.77 e), In with 5 O has 13% (and gains 0.43 e)", "closest_of_those_metals": "Ga–In at 2.58 Å, against 3.31 in the perfect film"}, "from_the_chosen_site_Å": 0.36, "film's_change": {"furthest_move": "O by 2.69 Å", "move_over_0.5_Å": "2 O and 1 Ga", "bonds_broken": "2 In–O and 2 Ga–O", "bonds_made": "4 In–O and 2 Ga–O"}, "atoms_within_3.5_Å_xyz": "Cl 0.00 0.00 0.00; Zn 2.00 -1.04 -0.02; Ga -0.84 1.07 -1.92; In 1.11 1.59 1.85; O -1.75 -2.09 0.12; O 2.51 0.03 1.59; O -2.66 0.89 1.24; O 0.97 2.89 0.32; O 0.73 1.89 -2.36; Ga -2.82 -0.93 1.18; O -0.39 0.81 3.16; O -1.75 2.55 -1.10; O 0.21 -2.43 -2.20; Ga -1.57 -2.33 -1.82", "its_own_atoms'_wavenumbers_cm⁻¹": [288, 227, 193], "trapped_electrons'_Kohn–Sham_level_from_the_conduction_edge_eV": {"r²SCAN": -0.62, "HSE06": -1.28, "DD-PBE0": -2.07, "HISS": -1.88, "HSE06, relaxed": -1.35}, "formation_energy_eV": {"r²SCAN": 4.15, "HSE06": 4.06, "DD-PBE0": 3.7, "HISS": 3.95, "HSE06, relaxed": 4.03}, "of_which_the_images'_correction_in_r²SCAN_eV": 0.05, "to_add_for_a_free_energy_eV": {"against": "1 bar of Cl₂ and 0.2 bar of O₂", "100 °C": -0.04}}], "between_the_charges'_forms_in_r²SCAN_Å": {"+1 and −1": 0.3}, "levels_from_the_conduction_edge_eV": {"(+1/−1)": {"r²SCAN": 1.1, "HSE06": 0.99, "DD-PBE0": 0.64, "HISS": 0.81, "HSE06, relaxed": 0.94}}, "stablest_of_these_charges_at_the_conduction_edge,_before_any_hop": {"r²SCAN": "+1", "HSE06": "+1", "DD-PBE0": "+1", "HISS": "+1", "HSE06, relaxed": "+1"}, "those_methods_agree_on_it": true, "formation_energy_of_this_site's_bare_vacancy,_before_any_settling_elsewhere,_by_charge_eV": {"+2": {"r²SCAN": 3.33, "HSE06": 3.52, "DD-PBE0": 4.3, "HISS": 4.68, "HSE06, relaxed": 3.62}, "0": {"r²SCAN": 3.74, "HSE06": 3.56, "DD-PBE0": 3.6, "HISS": 4.04, "HSE06, relaxed": 3.57}}, "energy_of_filling_it_from_½Cl₂,_with_electrons_at_the_conduction_edge_eV": {"from charge 0 to +1": {"r²SCAN": -1.78, "HSE06": -1.47, "DD-PBE0": -1.18, "HISS": -1.71, "HSE06, relaxed": -1.42}, "from charge +2 to +1": {"r²SCAN": -1.38, "HSE06": -1.43, "DD-PBE0": -1.88, "HISS": -2.35, "HSE06, relaxed": -1.47}}, "if_it_parts_into_that_vacancy_and_a_distant_ion": {"added_ions_compared_in_this_cell": 1, "formation_energy_of_the_lowest_at_−1_eV": {"r²SCAN": -0.62, "HSE06": -0.49, "DD-PBE0": -0.89, "HISS": -1.0, "HSE06, relaxed": -0.54}, "its_sum_with_the_neutral_vacancy's_eV": {"r²SCAN": 3.12, "HSE06": 3.07, "DD-PBE0": 2.71, "HISS": 3.03, "HSE06, relaxed": 3.04}, "that_sum_over_the_searched_form_at_−1_eV": {"r²SCAN": -1.04, "HSE06": -1.0, "DD-PBE0": -0.99, "HISS": -0.92, "HSE06, relaxed": -0.99}, "level_(+1/−1)_with_that_sum,_from_the_conduction_edge_eV": {"r²SCAN": 0.58, "HSE06": 0.49, "DD-PBE0": 0.14, "HISS": 0.35, "HSE06, relaxed": 0.44}}, "notes": ["In r²SCAN, HSE06, DD-PBE0, HISS and relaxed HSE06 it's a shallow donor here, unless the ion can leave its site behind, and this form at −1 is at most metastable."], "note_on_the_runs": "A run of rough relaxations has up to four, with the time of all and the steps of the longest.", "run_times": ["rough r²SCAN relaxations of a search, in our DFT code, 28 runs (174 atoms): 85 to 1,492 s each on 4 vCPUs (AMD EPYC, Intel Xeon).", "relaxations with a learned potential, and not DFT (174 atoms): 7 s on one shared H100.", "r²SCAN relaxation and single point, in our DFT code, 4 runs (174 atoms): 240 to 807 s each on 8 vCPUs (AMD EPYC, Intel Xeon).", "single points in HSE06, DD-PBE0, HISS, with the search for lower states, in our DFT code, 2 runs (174 atoms): 40 to 44 s each on one H100.", "HSE06 relaxation and single point, in our DFT code, 2 runs (174 atoms): 25 to 29 s each on one H100.", "r²SCAN force constants by finite differences, in our DFT code, 3 runs (174 atoms): 167 to 858 s each on 8 vCPUs (AMD EPYC, Intel Xeon).", "the molecule Cl₂ in each method, with its modes, in our DFT code (2 atoms): 168 s on 8 vCPUs (AMD EPYC).", "the molecule O₂ in each method, in our DFT code (2 atoms): 291 s on 8 vCPUs (AMD EPYC).", "rough r²SCAN relaxations of a search, in our DFT code (174 atoms): 59 s on 8 vCPUs (AMD EPYC).", "single points in HSE06, DD-PBE0, HISS, with the search for lower states, in our DFT code (174 atoms): 38 s on one H200.", "HSE06 relaxation and single point, in our DFT code (174 atoms): 22 s on one H200.", "single points in r²SCAN, HSE06, DD-PBE0, HISS, with the search for lower states, in our DFT code (174 atoms): 124 s on one H200.", "single points in HSE06, with the search for lower states, in our DFT code (174 atoms): 36 s on one H200."]}